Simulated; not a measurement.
{"formula": "SrCuInTe3", "space_group": "P2_1/m", "property": "lattice thermal conductivity", "of": {"temperature_K": 600}, "method": {"name": "the phonons' Boltzmann equation with three-phonon, four-phonon and isotope scattering, and wave-like tunnelling between branches, on forces from r²SCAN+rVV10", "program": "The DFT code, phono3py 4.13 and FourPhonon 1.3, with our own scripts for the force constants", "known_error": "In our tests near 300 K, some in PBEsol, crystals that were too anharmonic for this method or had imaginary modes came out at 0.3 to 4 times the measured value."}, "notes": ["The crystal is taken as perfectly ordered, and any mixing of its elements on one kind of site, as in a solid solution, would usually lower the conductivity, and greatly if their masses differ widely.", "An element's sites are numbered in the order in which the structure lists them.", "Wavevectors q are in the reciprocal axes of the conventional cell.", "The values leave out spin–orbit coupling.", "The remaining notes are on the crystal's structure and ground state.", "r²SCAN+rVV10 puts Cu's and Ag's filled d levels too high, so such a compound's gap is typically 0.6 to 1.1 eV too narrow, and can close."], "caution": "Some of these results are doubtful; see the notes after them.", "structure": {"cell": {"a": 9.073, "b": 4.325, "c": 9.345, "beta": 103.49}, "sites": [["Sr", "2e", 0.1765, 0.25, 0.246], ["Cu", "2e", 0.061, 0.25, 0.5655], ["In", "2e", 0.6655, 0.25, 0.1501], ["Te", "2e", 0.1081, 0.25, 0.8617], ["Te", "2e", 0.566, 0.25, 0.8345], ["Te", "2e", 0.7698, 0.25, 0.4692]], "relaxed_in": "r²SCAN+rVV10", "starting_structure": "a calculated one from the Open Quantum Materials Database"}, "values": {"conductivity_W_per_m_K": null}, "ground_state": {"method": "r²SCAN+rVV10", "program": "dft", "energy_above_hull_meV_per_atom": 84, "magnetic_order": "none"}, "notes_on_the_results": {"notes": ["The conductivity isn't settled, since in displacements as large as thermal motion's at 600 K the cubic forces are 36.3% of the harmonic ones, and we trust force constants of the lattice at rest only up to 30%. The fitted force constants give no imaginary phonon.", "Its phonons' widths are on average 10.8% of their frequencies, where we trust this perturbation theory only up to 8%. The solution itself came to 0.59 W/(m K), as a mean over directions. That and the figures below may be far off, and count as no values. In our tests, crystals that were too anharmonic mostly came out at 0.4 to 0.9 times their measured conductivities, but CuI at 4 times. The force constants were fitted to the forces in 118 randomly displaced supercells, without the long-range forces of Born charges, for which the crystal's gap in r²SCAN+rVV10 is too narrow.", "By direction, the solution came to 0.49 W/(m K) along a, 0.77 along b and 0.49 along c, and its principal values are 0.46, 0.54 and 0.77. The lowest lies 37° from a.", "The heat capacity is 1.39 MJ/(m³ K). In displacements as large as classical thermal motion's, the cubic forces are 36% of the harmonic ones. The strongest bonds set that figure, which says little of a loosely held atom. Over all the modes, most of which carry little heat, the phonons' widths are on average 10.8% of their frequencies. Four-phonon collisions make 16% of the scattering of those that carry the heat.", "Half of the heat is carried by phonons below 28 cm⁻¹, and nine tenths below 85, in a spectrum that reaches 178. Half is carried by free paths of over 6.2 nm, in modes that hold 0.97% of the heat capacity. Half is carried by phonons that are faster than 1.6 km/s, and half by those that live longer than 3.9 ps. These medians follow whichever modes still carry the heat, so more scattering can raise them.", "By frequency, in steps of 20 cm⁻¹ from zero, the shares of the heat are 32, 33, 16, 8, 6 and 3%, with 3% above 120. By branch, counted from the lowest at each wavevector, the first 6 carry 22, 23, 20, 5, 5 and 4%, and the other 30 together 21%.", "These are the 8 modes with the largest shares of the heat on this mesh of 735 wavevectors, each with its number of equivalent wavevectors, its frequency, speed and lifetime, and their joint share: branch 2 at q = (0, 0, 1/7), ×2, 10 cm⁻¹, 1.8 km/s, 77 ps, 3.7%; branch 3 at q = (0, 1/15, 1/7), ×4, 25 cm⁻¹, 3.3 km/s, 11 ps, 2.9%; branch 3 at q = (1/7, 0, 0), ×2, 16 cm⁻¹, 3.0 km/s, 21 ps, 2.9%; branch 3 at q = (0, 1/15, 0), ×2, 18 cm⁻¹, 3.5 km/s, 15 ps, 2.6%; branch 1 at q = (1/7, 0, 0), ×2, 9 cm⁻¹, 1.9 km/s, 39 ps, 2.1%; branch 2 at q = (1/7, 1/15, 0), ×4, 14 cm⁻¹, 1.8 km/s, 24 ps, 2.1%; branch 3 at q = (0, 0, 1/7), ×2, 18 cm⁻¹, 3.4 km/s, 12 ps, 1.9%; branch 3 at q = (1/7, 0, −1/7), ×2, 20 cm⁻¹, 3.0 km/s, 15 ps, 1.9%. The modes nearest Γ also stand for the longer waves that the mesh misses, so their shares, and those of the lowest frequencies, depend on the mesh. The four-phonon rates are sampled at random, so the lifetime and share of a mode that is scattered mostly that way can be far off.", "It would be 13% higher without four-phonon scattering, the same with one isotope of each element, and the same by relaxation times. Tunnelling between modes gives 35% of it, or 0.21 W/(m K), which is left out of the shares of the heat above. Our own correction for the longest sound waves, which phono3py's mesh samples poorly, gives 9% of the conductivity. In grains of 100 nm, whose walls scatter every phonon, it is 0.53 W/(m K), or 90% as much. That includes 0.21 W/(m K) of tunnelling, which was calculated again with the walls' scattering added to the modes' widths. Of the heat in those grains, tunnelling aside, half is carried below 34 cm⁻¹ and nine tenths below 90, and the lowest three branches carry 60%. With tunnelling, the conductivity within such a grain is 0.44 W/(m K) along a, 0.72 along b and 0.41 along c. Tunnelling isn't calculated again for the mean values without four-phonon scattering and with one isotope of each element, but is held at 0.21 W/(m K).", "By the fitted force constants, the lowest optical mode at Γ is 32 cm⁻¹, moving the atoms mostly along a, with 57% of its kinetic energy on Te (40% on Te3) and 25% on Cu; and the lowest mode of the waves that double the cell, at q = (1/2, 0, 1/2), is 16 cm⁻¹, with 64% of its kinetic energy on Te (47% on Te3 and 14% on Te2), 24% on Cu and 12% on In. Under 40 cm⁻¹ the fit can be off by tens of cm⁻¹, and can hide a weak instability. A mode can be low because its atoms are heavy, so these shares needn't show which atom is held most loosely.", "At 600 K its phonons are strongly damped. Heat then also shifts their frequencies, which is left out, and can change the value by a third or more.", "A separate calculation of its harmonic spectrum, by frozen waves, found no imaginary mode at its own wavevectors."]}, "run_times": {"this_property": ["Drawing of randomly displaced supercells: 2 s on 4 vCPUs (AMD EPYC).", "r²SCAN+rVV10 single point, 122 runs: from 21 s (36 atoms, 18 k-points) to 2.4 min (60 atoms, 12 k-points) on 16 vCPUs, summing to 2.0 h.", "phono3py and FourPhonon, phonon Boltzmann transport with three-phonon scattering and randomly sampled four-phonon processes, after a fit of force constants to given forces (12 atoms, 735 three-phonon q-points): 5.3 min on 16 vCPUs (AMD EPYC).", "Together these used 34 vCPU-hours."]}}